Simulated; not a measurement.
{"material": "amorphous SiO₂/largely crystalline HfO₂ with an oxide layer of 75% Sc and 25% Ag", "family": "dipole layers between amorphous silica and largely crystalline hafnia", "design": {"dopant": "Sc", "codopant": "Ag", "share": 25}, "added_cations_1e14_per_cm2": {"Ag": 1.81, "Sc": 5.44}, "method": "Learned potentials made this structure. NEP89 quenched the two films, and PET-MAD relaxed them, and then, with every mass set to 25 u, melted the middle of the stack at 5000 K, held it at 3200 K for 4.5 ps, cooled it to 1400 K in 9 ps and then to 100 K, and relaxed it. r²SCAN at 500 eV (PAW, Γ point, dipole correction) then relaxed it for up to 12 steps, towards 0.12 eV/Å. Atoms tagged 0 stayed where the potentials put them, and those tagged 2 moved as one body. The undoped stacks' and crystalline oxides' values were calculated beforehand in the DFT code, with the same PAW files. A threshold shift is the vacuum step of a blank, which is the same stack with a layer of HfO₂, less this stack's.", "check_against_measurements": "This method missed its check: for six elements, differences between mean shifts were 0.32 V off, where 0.25 was allowed and predicting no change gives 0.44. That supports a large change's direction, and not its size. The other quantities are unchecked. No measured shift was compared for Ag. Measured with Sc alone, in other stacks: −0.05 V for a whole film of its oxide, with fixed charge taken out (Adachi et al., ECS Transactions 11(4), 157, 2007).", "limits": "There is no silicon channel, gate metal or fixed charge, and the layer was put at the interface by hand. The potentials have no explicit long-range electrostatics. PET-MAD's energies favour large dipoles more than r²SCAN's do, so it probably exaggerates differences between layers. The slab's free faces can set its gap. The melt's height is fixed by an assumed volume for each oxide, which the added thickness mostly repeats.", "note": "This is one small glass. Its step scatters from glass to glass by 0.6 to 1.2 V, depending on the layer, so only the mean of many is a prediction. A state's shares are as the DFT code divides it among the atoms, and another division would give other shares.", "zero_of_the_shifts": "The blank only adds HfO₂ to HfO₂, which should shift nothing, yet its vacuum step lies 0.26 ± 0.05 V from that of the stack with no layer, for an unknown cause. So the zero of these shifts is unsure by about that much, and those from the blank were mostly more negative than the measured ones.", "threshold_shift_of_all_cells_V": {"mean": -0.388, "standard_error": 0.074, "cells": 125, "mean_from_the_stack_with_no_layer": -0.122}, "r2SCAN": {"vacuum_step_hafnia_less_silica_eV": -1.267, "slab_gap_eV": 3.591, "highest_filled_state_shares": {"Si": 0.02, "O": 0.56, "Hf": 0.01, "Sc": 0.01, "Ag": 0.41}, "lowest_empty_state_shares": {"Si": 0.05, "O": 0.42, "Hf": 0.02, "Sc": 0.07, "Ag": 0.44}, "threshold_shift_V": -0.875, "largest_force_left_eV_per_angstrom": 0.064, "dopants": {"Ag": {"effective_coordination_number": 2.72, "oxygen_bond_angstrom": 2.282, "share_of_its_oxygens_on_Si": 0.8, "share_of_its_oxygens_on_Hf": 0.2}, "Sc": {"effective_coordination_number": 4.74, "oxygen_bond_angstrom": 2.07, "share_of_its_oxygens_on_Si": 0.36, "share_of_its_oxygens_on_Hf": 0.72}}, "Si_O_Si_bridges": 43, "oxygens_on_one_Si": 10, "O_O_bonds": 0}, "structure_from_the_learned_potentials": {"cell_angstrom": [10.5, 10.5, 29.0], "elements": "Si Si O O O Si O Si Si O O Si O O Si O O O O O O Si O O Si Si Si Si O O O Si O O O O Si O Si O O O O O Si O O O Si O O Si O Si O O Si O O O Si O Si O O O O O Si O Si O Hf O Hf O O O O O O O O O Hf Hf Hf Hf O O O O O O O Hf Hf Hf O O O O O Hf Hf O O O O Hf O Hf O O O Hf O Hf Hf O Hf O O Hf O O O O Hf Hf Hf O Hf O O O O O Hf O Hf O O O Sc Sc O O O Sc O O Sc Ag O O Sc Ag O O Sc O", "tags": "110100111011100001001011010000100110001000000011011111000101111100111011111111111121212121222112112221222221222212122122121212212121112121111222111111111111111111", "positions_angstrom": [[5.985, 8.69, 12.573], [5.709, 7.502, 9.724], [6.332, 1.3, 5.401], [3.543, 4.441, 12.144], [5.314, 8.679, 8.609], [4.929, 1.329, 6.255], [5.651, 3.926, 13.455], [7.372, 3.567, 10.637], [0.618, 0.22, 11.965], [9.841, 3.925, 7.128], [8.792, 6.288, 13.848], [7.172, 0.733, 12.173], [0.997, 3.799, 11.692], [1.359, 10.039, 5.648], [8.41, 9.022, 7.596], [3.289, 8.158, 5.828], [5.456, 6.79, 6.625], [8.109, 4.411, 11.773], [3.045, 9.826, 7.841], [9.927, 9.384, 7.166], [4.464, 6.583, 10.194], [8.284, 3.799, 7.59], [2.576, 2.091, 10.359], [0.142, 0.618, 13.516], [10.483, 0.13, 6.293], [8.824, 7.712, 13.077], [7.74, 1.018, 6.176], [6.879, 6.454, 7.319], [4.402, 2.863, 6.335], [0.426, 1.409, 7.163], [0.092, 1.509, 11.179], [3.821, 6.833, 6.607], [3.861, 0.31, 5.565], [1.083, 5.45, 17.682], [0.853, 2.909, 14.687], [8.003, 7.577, 6.99], [0.567, 2.962, 7.555], [3.082, 6.84, 8.086], [1.069, 2.627, 10.602], [7.867, 2.301, 7.162], [8.279, 9.181, 9.188], [9.19, 0.723, 5.422], [6.716, 6.516, 8.938], [3.444, 5.372, 5.981], [4.472, 10.071, 8.614], [1.948, 3.514, 6.98], [7.301, 1.981, 11.128], [4.163, 0.017, 10.141], [2.856, 9.693, 6.211], [10.118, 8.511, 13.645], [5.748, 3.905, 10.752], [3.396, 5.802, 9.28], [6.275, 8.034, 11.105], [10.104, 1.936, 14.495], [8.104, 3.951, 9.182], [0.556, 2.949, 9.173], [3.469, 4.04, 6.93], [0.131, 9.495, 10.985], [7.447, 10.14, 6.958], [7.242, 1.067, 13.75], [4.865, 3.531, 12.07], [2.285, 0.129, 12.032], [2.058, 5.0, 11.85], [8.795, 2.906, 14.358], [3.98, 4.497, 8.436], [5.157, 0.792, 7.789], [2.15, 5.622, 10.319], [5.857, 10.268, 12.172], [3.434, 1.004, 11.19], [7.414, 4.981, 6.894], [9.02, 9.132, 10.693], [8.915, 7.684, 11.431], [7.795, 6.305, 19.474], [2.782, 5.356, 19.461], [8.023, 1.332, 19.455], [4.654, 8.161, 13.287], [9.374, 7.866, 19.944], [6.167, 2.347, 19.82], [4.553, 10.234, 18.496], [7.52, 9.964, 18.996], [6.63, 5.692, 15.223], [9.532, 2.661, 19.927], [2.551, 9.539, 23.59], [7.347, 8.382, 13.443], [2.549, 2.855, 22.064], [2.686, 4.065, 17.885], [6.048, 8.104, 22.07], [9.327, 8.962, 18.278], [4.299, 6.7, 21.584], [9.53, 0.897, 15.672], [9.55, 9.535, 23.595], [7.798, 9.222, 21.777], [2.548, 1.479, 23.537], [7.806, 4.955, 17.823], [4.776, 5.108, 17.459], [4.301, 0.19, 23.162], [7.411, 1.389, 15.698], [6.154, 3.656, 18.183], [2.549, 6.729, 23.54], [0.799, 9.222, 21.774], [0.802, 6.701, 21.583], [1.981, 9.466, 16.205], [0.799, 3.972, 21.772], [6.049, 2.856, 22.065], [7.8, 0.188, 23.163], [2.547, 4.287, 23.591], [7.797, 6.702, 21.584], [2.21, 0.256, 19.13], [4.298, 1.451, 21.581], [7.8, 5.439, 23.163], [0.802, 1.45, 21.579], [9.549, 2.855, 22.064], [9.702, 5.444, 19.483], [6.05, 4.284, 23.594], [6.043, 7.819, 19.875], [4.299, 5.439, 23.165], [7.8, 1.451, 21.58], [6.039, 9.063, 17.951], [0.8, 5.438, 23.162], [9.55, 6.726, 23.537], [0.821, 1.656, 19.424], [4.3, 3.973, 21.776], [6.057, 5.172, 19.693], [9.549, 8.105, 22.068], [9.432, 8.431, 16.316], [4.302, 9.225, 21.773], [9.549, 1.475, 23.533], [0.953, 2.882, 17.83], [2.55, 8.105, 22.067], [2.695, 9.12, 18.111], [0.8, 0.19, 23.16], [4.336, 7.798, 17.757], [4.466, 6.505, 19.387], [2.509, 2.727, 19.96], [6.049, 9.533, 23.599], [2.719, 7.872, 19.879], [9.55, 4.285, 23.592], [0.792, 8.246, 18.297], [5.017, 4.577, 15.417], [7.775, 2.248, 17.693], [0.964, 6.553, 19.403], [6.05, 1.473, 23.532], [7.8, 3.973, 21.774], [6.046, 6.724, 23.54], [1.054, 4.829, 14.969], [8.325, 6.486, 16.038], [1.574, 5.827, 13.149], [7.652, 7.564, 17.828], [9.757, 5.108, 15.971], [4.062, 1.396, 19.49], [4.244, 2.714, 18.026], [6.611, 10.238, 16.4], [0.123, 9.548, 15.225], [2.477, 7.903, 12.493], [9.861, 0.334, 18.8], [8.359, 10.265, 11.628], [9.827, 4.263, 17.839], [3.509, 8.944, 14.859], [6.04, 3.015, 16.03], [2.929, 4.496, 15.764], [7.782, 4.524, 13.657], [4.412, 1.948, 12.091]]}, "structure_after_r2SCAN": {"cell_angstrom": [10.5, 10.5, 29.0], "elements": "Si Si O O O Si O Si Si O O Si O O Si O O O O O O Si O O Si Si Si Si O O O Si O O O O Si O Si O O O O O Si O O O Si O O Si O Si O O Si O O O Si O Si O O O O O Si O Si O Hf O Hf O O O O O O O O O Hf Hf Hf Hf O O O O O O O Hf Hf Hf O O O O O Hf Hf O O O O Hf O Hf O O O Hf O Hf Hf O Hf O O Hf O O O O Hf Hf Hf O Hf O O O O O Hf O Hf O O O Sc Sc O O O Sc O O Sc Ag O O Sc Ag O O Sc O", "tags": "110100111011100001001011010000100110001000000011011111000101111100111011111111111121212121222112112221222221222212122122121212212121112121111222111111111111111111", "positions_angstrom": [[6.243, 8.566, 12.554], [5.739, 7.515, 9.719], [6.332, 1.3, 5.401], [3.683, 4.362, 12.083], [5.314, 8.679, 8.609], [4.929, 1.329, 6.255], [5.881, 3.827, 13.356], [7.446, 3.426, 10.587], [0.743, 0.124, 11.82], [9.841, 3.925, 7.128], [9.14, 6.165, 13.65], [7.319, 0.647, 12.07], [1.109, 3.762, 11.698], [1.359, 10.039, 5.648], [8.41, 9.022, 7.596], [3.289, 8.158, 5.828], [5.456, 6.79, 6.625], [8.294, 4.132, 11.732], [3.045, 9.826, 7.841], [9.927, 9.384, 7.166], [4.48, 6.62, 10.2], [8.284, 3.799, 7.59], [2.647, 2.079, 10.326], [0.397, 0.504, 13.399], [10.483, 0.13, 6.293], [9.118, 7.603, 12.913], [7.74, 1.018, 6.176], [6.879, 6.454, 7.319], [4.402, 2.863, 6.335], [0.426, 1.409, 7.163], [0.19, 1.464, 11.143], [3.821, 6.833, 6.607], [3.861, 0.31, 5.565], [1.617, 5.167, 17.362], [1.273, 2.744, 14.605], [8.003, 7.577, 6.99], [0.567, 2.962, 7.555], [3.082, 6.84, 8.086], [1.134, 2.612, 10.58], [7.867, 2.301, 7.162], [8.279, 9.181, 9.188], [9.19, 0.723, 5.422], [6.716, 6.516, 8.938], [3.444, 5.372, 5.981], [4.472, 10.071, 8.614], [1.948, 3.514, 6.98], [7.335, 1.807, 10.922], [4.279, 0.018, 10.139], [2.856, 9.693, 6.211], [10.441, 8.428, 13.379], [5.855, 3.829, 10.711], [3.426, 5.813, 9.283], [6.442, 7.972, 11.057], [10.504, 1.807, 14.427], [8.104, 3.951, 9.182], [0.556, 2.949, 9.173], [3.469, 4.04, 6.93], [0.259, 9.472, 10.759], [7.447, 10.14, 6.958], [7.474, 1.122, 13.59], [4.999, 3.456, 12.037], [2.401, 0.03, 11.907], [2.198, 4.941, 11.859], [9.189, 2.752, 14.335], [3.98, 4.497, 8.436], [5.157, 0.792, 7.789], [2.211, 5.606, 10.346], [6.036, 10.149, 12.209], [3.516, 0.995, 11.155], [7.414, 4.981, 6.894], [9.148, 9.081, 10.597], [9.104, 7.602, 11.268], [8.319, 6.064, 19.224], [3.267, 5.118, 19.252], [8.577, 1.07, 19.199], [4.952, 7.942, 13.26], [9.944, 7.602, 19.679], [6.719, 2.084, 19.588], [5.096, 9.974, 18.239], [8.062, 9.718, 18.715], [7.065, 5.54, 15.107], [10.091, 2.405, 19.659], [3.129, 9.264, 23.313], [7.649, 8.255, 13.353], [3.126, 2.58, 21.788], [3.202, 3.767, 17.733], [6.626, 7.829, 21.794], [9.876, 8.715, 18.032], [4.877, 6.426, 21.308], [9.946, 0.724, 15.577], [10.128, 9.26, 23.318], [8.376, 8.948, 21.501], [3.126, 1.204, 23.26], [8.302, 4.712, 17.633], [5.239, 4.904, 17.372], [4.879, -0.085, 22.885], [7.839, 1.249, 15.527], [6.68, 3.438, 18.007], [3.127, 6.454, 23.263], [1.377, 8.947, 21.498], [1.38, 6.427, 21.307], [2.37, 9.391, 16.038], [1.377, 3.698, 21.495], [6.627, 2.581, 21.788], [8.378, -0.087, 22.886], [3.125, 4.012, 23.314], [8.375, 6.428, 21.307], [2.773, -0.006, 18.913], [4.876, 1.176, 21.304], [8.377, 5.164, 22.887], [1.379, 1.176, 21.302], [10.127, 2.58, 21.788], [10.248, 5.188, 19.206], [6.628, 4.009, 23.317], [6.591, 7.556, 19.59], [4.877, 5.164, 22.889], [8.378, 1.176, 21.303], [6.569, 8.818, 17.663], [1.378, 5.163, 22.886], [10.128, 6.451, 23.261], [1.368, 1.382, 19.16], [4.877, 3.698, 21.5], [6.595, 4.924, 19.515], [10.127, 7.83, 21.792], [9.944, 8.238, 16.066], [4.88, 8.95, 21.496], [10.127, 1.2, 23.256], [1.459, 2.616, 17.59], [3.128, 7.83, 21.791], [3.227, 8.88, 17.863], [1.378, -0.085, 22.884], [4.863, 7.565, 17.466], [4.991, 6.25, 19.115], [3.066, 2.482, 19.669], [6.626, 9.258, 23.322], [3.272, 7.627, 19.603], [10.128, 4.011, 23.315], [1.338, 7.959, 18.014], [5.451, 4.416, 15.304], [8.302, 2.056, 17.487], [1.495, 6.284, 19.12], [6.628, 1.198, 23.255], [8.378, 3.698, 21.498], [6.624, 6.449, 23.263], [1.538, 4.672, 14.998], [8.808, 6.341, 15.81], [1.834, 5.759, 13.198], [8.199, 7.333, 17.584], [10.177, 4.931, 15.788], [4.625, 1.124, 19.226], [4.799, 2.45, 17.771], [7.091, 10.033, 16.153], [0.543, 9.429, 14.986], [2.658, 7.854, 12.454], [10.41, 0.068, 18.576], [8.543, 10.186, 11.601], [10.287, 3.977, 17.608], [3.842, 8.829, 14.727], [6.554, 2.889, 15.856], [3.436, 4.214, 15.632], [8.141, 4.359, 13.601], [4.513, 1.882, 12.078]]}, "run_times": ["melt and quench of 2 cells with the learned potential PET-MAD, 64 runs (162 atoms): 1,986 to 4,595 s each on 4 vCPUs (AMD EPYC, Intel Xeon).", "r²SCAN relaxation, 125 runs (162 atoms): 136 to 668 s each on 16 vCPUs (AMD EPYC, Intel Xeon).", "HSE06 single point, 4 runs (162 atoms): 524 to 683 s each on 16 vCPUs (AMD EPYC)."]}